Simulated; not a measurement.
{"formula": "RbCo2SbCl8", "space_group": "R-3", "property": "orbital make-up of the electronic states", "method": {"name": "r²SCAN+U+rVV10 (U = 2.3 eV on Co), with Löwdin's projections of the states", "program": "our DFT code", "known_error": "In our tests on eleven compounds of Cr to Ni, VASP's U, which acts on other orbitals than our DFT code's, gave the d states 1 to 9 points more of the valence edge, in one made the lowest empty state another band's, and moved the d states' centre up by up to 0.4 eV and the anion's p down by up to 0.6 in the five where those were compared, while another choice of orbitals often changes a share by 10 to 60% of itself."}, "notes": ["Our DFT code projects the states on free atoms' orbitals, made orthogonal by Löwdin's method, and our own script averages over energy, so counts and shares are approximate.", "A shell's centre is the mean energy of the middle 80% of its filled states, over all its element's atoms, and its marks are the means around their 10% and 90% points. Its count includes its share of the bonds, so a formally empty shell has one too.", "Energies are from the valence-band top, and states are counted down to −12 eV, or −17 for Rb 4p, Sb 5s, Sb 5p and Cl 3p. A shell may have gaps between its marks, so its centre is a mean and needn't be a level. Weight in a distant band can pull a mark far out, and the centre too.", "The U lowers the filled states of the shell that it acts on and raises the empty ones, so these figures depend on its size.", "The shares of the highest filled and the lowest empty state are means over any states that are degenerate with them. Those within 0.3 eV can differ, since a flatter band nearby can outweigh that state.", "The rest of the states lies in shells that aren't named, such as most elements' outer s, or in no orbital, as between the atoms. Most metals' empty p shells aren't projected on, so their neighbours' counts and shares take in part of that weight.", "These states are calculated without spin–orbit coupling, which would split Rb 4p and Sb 5p.", "The remaining notes are on the crystal's structure and ground state.", "In our tests on five chlorides and bromides, the gap in r²SCAN with a U was up to 1.5 eV too narrow.", "r²SCAN+U+rVV10 can choose the wrong magnetic order, or give one to a crystal that really has none."], "caution": "The crystal's structure or ground state is in some doubt; see the notes after the results.", "structure": {"cell": {"a": 6.348, "c": 27.182}, "sites": [["Rb", "3a", 0, 0, 0], ["Co", "6c", 0, 0, 0.2508], ["Sb", "3b", 0, 0, 0.5], ["Cl", "6c", 0, 0, 0.3317], ["Cl", "18f", 0.0172, 0.351, 0.5565]], "relaxed_in": "r²SCAN+U+rVV10 (U = 2.3 eV on Co)", "starting_structure": "a calculated one from the Alexandria database"}, "values": {"filled_shells": {"Rb 4p": {"electrons_per_atom": 6.0, "centre_eV": -9.2, "lower_mark_eV": -9.3, "upper_mark_eV": -9.1}, "Co 3d": {"electrons_per_atom": 7.2, "centre_eV": -3.17, "lower_mark_eV": -5.1, "upper_mark_eV": -0.7}, "Sb 5s": {"electrons_per_atom": 2.0, "centre_eV": -7.22, "lower_mark_eV": -11.8, "upper_mark_eV": -0.2}, "Sb 5p": {"electrons_per_atom": 1.9, "centre_eV": null, "lower_mark_eV": null, "upper_mark_eV": -2.5}, "Cl 3p": {"electrons_per_atom": 5.5, "centre_eV": -2.25, "lower_mark_eV": -4.4, "upper_mark_eV": -0.6}}, "shares_within_0.3_eV_of_the_valence_band_top_percent": {"Cl 3p": 73, "Co 3d": 18, "Sb 5s": 7, "the rest": 1}, "shares_within_0.3_eV_of_the_conduction_band_bottom_percent": {"Co 3d": 67, "Sb 5p": 14, "Cl 3p": 11, "the rest": 8}, "shares_of_the_highest_filled_state_percent": {"Cl 3p": 72, "Co 3d": 17, "Sb 5s": 11, "the rest": 1}, "shares_of_the_lowest_empty_state_percent": {"Co 3d": 66, "Sb 5p": 14, "Cl 3p": 11, "the rest": 9}}, "ground_state": {"method": "r²SCAN+U+rVV10", "program": "our DFT code", "energy_above_hull_meV_per_atom": 77, "magnetic_order": "antiferromagnetic"}, "notes_on_the_results": {"notes": ["Part of Sb 5p lies far down, among the s bands, which pull its lower mark down to −14.9 eV, and can pull its centre too, which comes out at −5.51 eV, so neither is given as a value.", "The highest energy at which Rb 4p holds most of the states is −9.12 eV, and the next band begins 0.35 eV above that.", "The remaining notes are on the crystal's structure and ground state.", "The electrons with a U may settle in several states, and this is the lowest that a search found in this cell."]}, "run_times": {"this_property": ["Our DFT code, r²SCAN+U+rVV10 single point with density of states (12 atoms, 5×5×5 k-mesh, 11×11×11 k-mesh for the density of states, spin-polarised): 3.8 min on 16 vCPUs (Intel Xeon)."]}}